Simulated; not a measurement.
{"formula": "Gd3NbO7", "space_group": "Pc", "property": "electric field gradients and quadrupole couplings", "method": {"name": "r²SCAN", "program": "dft", "known_error": "In our tests on 74 crystals, none a known magnet or with a U, 83 quadrupole couplings lay typically 10% from the measured ones, but small ones can be far off, and in four salts with nearly degenerate d orbitals Fe's Mössbauer splittings were mostly 1.6 to 3 times too large."}, "notes": ["The gradients are for atoms at rest. Vzz is the tensor's principal value of largest size. A coupling is the size of eQVzz/h, for the isotope's tabulated quadrupole moment Q (Stone, IAEA, INDC(NDS)-0833, 2021). A site's number counts its element's sites in the structure's order.", "Spin–orbit coupling is left out, which can move the gradients at and beside Gd. In our tests it moved some heavy elements' by next to nothing, and Bi's in Bi₂Se₃ by over half.", "The gradient at Gd1, Gd2 and Gd3 is less sure than the known error says: in our tests on three metals, Gd's was 0.4 to 1.6 times the measured one.", "The gradients are those of the magnetic state, whose order, uneven filling of the orbitals or slight distortion can give a site a gradient or an asymmetry that the structure's symmetry forbids. Where it makes a site's atoms differ, the largest is given. An NQR line leaves out the hyperfine field of that order, which would split it.", "The remaining notes are on the crystal's structure and ground state.", "In a wide-gap oxide of Ti, V, Nb, Ta, Mo or W, the gap in r²SCAN is typically 0 to 15% below the measured edge of absorption, by our tests.", "r²SCAN can choose the wrong magnetic order, or give one to a crystal that really has none."], "caution": "Some of these results are doubtful; see the notes after them.", "structure": {"cell": {"a": 8.136, "b": 5.625, "c": 7.661, "beta": 117.95}, "sites": [["Gd", "2a", 0, -0.0044, 0], ["Gd", "2a", 0.216, 0.4768, 0.925], ["Gd", "2a", 0.4596, 0.0336, 0.3705], ["Nb", "2a", 0.6799, 0.4696, 0.7449], ["O", "2a", 0.1255, 0.1167, 0.8066], ["O", "2a", 0.2082, 0.2859, 0.185], ["O", "2a", 0.4048, 0.2482, 0.6321], ["O", "2a", 0.5115, 0.268, 0.1157], ["O", "2a", 0.6728, 0.349, 0.5101], ["O", "2a", 0.7404, 0.185, 0.9055], ["O", "2a", 0.9183, 0.3873, 0.3539]], "relaxed_in": "r²SCAN", "starting_structure": "a calculated one from the Alexandria database"}, "values": {"sites": {"Gd1": {"Vzz_1e21_V_per_m2": 11.5, "asymmetry": 0.96, "isotope": "155Gd", "quadrupole_coupling_size_MHz": 352, "highest_NQR_line_MHz": 202}, "Gd2": {"Vzz_1e21_V_per_m2": 30.0, "asymmetry": 0.78, "isotope": "155Gd", "quadrupole_coupling_size_MHz": 922, "highest_NQR_line_MHz": 505}, "Gd3": {"Vzz_1e21_V_per_m2": -12.2, "asymmetry": 0.48, "isotope": "155Gd", "quadrupole_coupling_size_MHz": 374, "highest_NQR_line_MHz": 194}, "Nb": {"Vzz_1e21_V_per_m2": -13.4, "asymmetry": 0.45, "Vzz_axis": "at 80° to its shortest bond (to O)", "isotope": "93Nb", "quadrupole_coupling_size_MHz": 103, "highest_NQR_line_MHz": 16.9}, "O1": {"Vzz_1e21_V_per_m2": 2.59, "asymmetry": 0.88, "isotope": "17O", "quadrupole_coupling_size_MHz": 1.6, "highest_NQR_line_MHz": 0.433}, "O2": {"Vzz_1e21_V_per_m2": -2.47, "asymmetry": 0.23, "isotope": "17O", "quadrupole_coupling_size_MHz": 1.53, "highest_NQR_line_MHz": 0.454}, "O3": {"Vzz_1e21_V_per_m2": -4.16, "asymmetry": 0.45, "isotope": "17O", "quadrupole_coupling_size_MHz": 2.57, "highest_NQR_line_MHz": 0.744}, "O4": {"Vzz_1e21_V_per_m2": -3.08, "asymmetry": 0.5, "isotope": "17O", "quadrupole_coupling_size_MHz": 1.91, "highest_NQR_line_MHz": 0.547}, "O5": {"Vzz_1e21_V_per_m2": 1.61, "asymmetry": 0.42, "isotope": "17O", "quadrupole_coupling_size_MHz": 0.995, "highest_NQR_line_MHz": 0.289}, "O6": {"Vzz_1e21_V_per_m2": 1.63, "asymmetry": 0.72, "isotope": "17O", "quadrupole_coupling_size_MHz": 1.01, "highest_NQR_line_MHz": 0.279}, "O7": {"Vzz_1e21_V_per_m2": -1.46, "asymmetry": 0.71, "isotope": "17O", "quadrupole_coupling_size_MHz": 0.903, "highest_NQR_line_MHz": 0.251}}}, "ground_state": {"method": "r²SCAN", "program": "dft", "energy_above_hull_meV_per_atom": 116, "magnetic_order": "antiferromagnetic", "kind_of_order_is_decided_in_this_method": false}, "notes_on_the_results": {"notes": ["By Löwdin's projections, Nb's d orbitals hold 3.04 electrons, and dxy + dx²−y² − (dxz + dyz)/2 − dz² is −0.08, with z along the axis of Vzz. These counts move charge from anions to cations, so they compare only between sites with like neighbours, and to about 0.03 electron. A positive imbalance makes Vzz more positive, but uneven p orbitals, which aren't counted, often outweigh it.", "Where the asymmetry is near 1, Vzz's sign and axis say little.", "The remaining notes are on the crystal's structure and ground state.", "The crystal's relaxation moved far from the starting structure.", "The crystal lies 116 meV per atom above another structure of this formula, one from the Materials Project in space group C222_1.", "The magnetic order is undecided, since the lowest states are too close to rank with confidence.", "The gap depends on the order: in r²SCAN and on the same k-points, another state, with a net moment of 7.0 μB per formula unit, has a gap that is 0.12 eV narrower."]}, "run_times": {"this_property": ["r²SCAN single point with electric field gradients (22 atoms, 144 k-points, spin-polarised): 2.6 min on 16 vCPUs (AMD EPYC).", "r²SCAN single point (22 atoms, 144 k-points, spin-polarised): 2.1 min on 16 vCPUs (AMD EPYC).", "Together these used 76 vCPU-minutes."]}}